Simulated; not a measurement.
{"formula": "Cu4TiS4", "space_group": "I-42m", "property": "second-order optical susceptibility", "method": {"name": "r²SCAN perturbation theory to third order, for the electrons at low frequency with the ions held", "program": "The DFT code, with our own scripts for the figures over directions", "known_error": "In our tests on 17 crystals with gaps over 1.5 eV in r²SCAN, a main entry was typically 15% from the one measured with infrared light and at worst 3 times it, in NaNO₂, and small entries were far rougher."}, "notes": ["The response has local fields but no excitons, and keeps r²SCAN's own gap, which is about 1.6 eV on its k-mesh, though a mesh can miss the band edges.", "d is half of χ⁽²⁾, in Voigt's notation with x, y and z along a, b and c. Symmetry, and Kleinman's at low frequency, gives the entries that aren't listed, and all change sign in the inverted crystal.", "A powder's d is Kurtz and Perry's root mean square over orientations, which ignores phase matching. The largest d is a size, without its sign.", "Copper's filled 3d levels lie too high in r²SCAN, which often makes the gap far too narrow, so the electrons' response may be several times too large.", "A direction in square brackets is a lattice vector's.", "The remaining notes are on the crystal's structure and ground state.", "r²SCAN puts Cu's and Ag's filled d levels too high, so such a compound's gap is typically 0.6 to 1.1 eV too narrow, and can close."], "values": {"powder_d_pm_per_V": 91.6, "largest_d_with_pump_and_harmonic_polarised_alike_pm_per_V": 125, "light_polarised_for_that_d": "along [221]", "d_pm_per_V": {"d14": 108}, "refractive_indices_for_light_polarised": {"across c": 3.027, "along c": 3.017}, "miller_ratio_pm_per_V": 0.17}, "structure": {"cell": {"a": 5.414, "c": 10.552}, "sites": [["Cu", "4c", 0, 0.5, 0], ["Cu", "4e", 0, 0, 0.2585], ["Ti", "2a", 0, 0, 0], ["S", "8i", 0.2442, 0.2442, 0.1253]], "relaxed_in": "r²SCAN", "starting_structure": "a calculated one from the Materials Project"}, "ground_state": {"method": "r²SCAN", "program": "dft", "energy_above_hull_meV_per_atom": 0, "magnetic_order": "none"}, "notes_on_the_results": {"notes": ["Miller's ratio is the powder's d over the cube of the mean linear susceptibility. The run bounds its own numerical error at 0.10 pm/V in an entry of d."]}, "run_times": {"this_property": ["r²SCAN DFPT Raman tensors and χ⁽²⁾ with their ground state (9 atoms, 5×5×5 k-mesh, further k-points of its own for the field's response): 59 s on 16 vCPUs (AMD EPYC)."]}}